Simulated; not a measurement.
{"formula": "C8H7KO2S", "space_group": "P2_1/c", "property": "point defect", "of": {"defect": "S vacancy"}, "method": {"name": "r²SCAN+rVV10 supercell at one k-point, searched from several starting structures in PBEsol, corrected for its size, and set against HSE06's band edges", "program": "VASP 6.6.1, with our DFT code for the band edges and the permittivity, and pydefect 0.10.1 for the correction", "known_error": "Seven anion vacancies' levels were 0.6 eV from measured ones on average; formation energies were 0.5 eV off for Schottky and Frenkel pairs, nearly all in halides, and a like calculation of neutral oxygen vacancies was 0.8 eV off."}, "notes": ["Charges from +2 to −2 were calculated, in a supercell of 152 atoms whose images lie 10.7 Å apart. There, at one mean-value k-point, away from Γ, VASP relaxed nine defect structures with PBEsol, and then, with r²SCAN+rVV10, the best at each charge that the defect held. A relaxation stops, often at its first step in the second functional, once it is predicted to gain under 4 meV more in the first or 8 meV in the second, and that gain is counted. One that runs out of steps may have up to 50 meV left. The size correction (after Kumagai and Oba) uses a static permittivity of 3.7 to 4.2 by axis.", "The remaining notes are on the crystal's structure and ground state.", "The gap in r²SCAN+rVV10 is typically 20 to 30% too narrow, by our tests."], "caution": "Some of these results are doubtful; see the notes after them.", "values": {"host_band_gap_eV": 4.31, "stable_charges": [2, 1, 0], "transition_levels": [{"charges": "+2/+1", "above_valence_band_eV": 0.94, "below_conduction_band_eV": 3.37}, {"charges": "+1/0", "above_valence_band_eV": 1.7, "below_conduction_band_eV": 2.61}], "formation_energy_with_fermi_level_at_valence_band_top_eV": {"+2": -0.08, "+1": 0.86, "0": 2.56, "-1": 6.94}, "formation_energy_with_fermi_level_in_mid_gap_eV": 2.56, "growth_for_these_energies": {"chemical_potentials_from_elements_at_0_K_eV": {"S": -0.3}, "in_equilibrium_with": ["the phases into which the crystal would decompose, in its place", "elemental C", "solid CH₄ from the Materials Project", "solid H₂O from the Materials Project", "solid KSH from the Materials Project", "solid K₄(CO₃)₂·3H₂O from the Materials Project"]}, "opposite_growth": {"chemical_potentials_from_elements_at_0_K_eV": {"S": -0.06}, "in_equilibrium_with": ["the phases into which the crystal would decompose, in its place", "elemental C", "solid CH₄ from the Materials Project", "solid KSH from the Materials Project", "solid K₂S₅ from the Materials Project"], "adds_to_formation_energy_eV": 0.24}, "unpaired_electrons": {"+2": 0, "+1": 1, "0": 0}, "capture_of_a_carrier": {"charge_before": 1, "captures": "electron", "zero_phonon_line_eV": 2.61, "relaxation_energy_eV": 1.17, "mean_phonon_energy_meV": null, "huang_rhys_factor": null, "classical_barrier_to_nonradiative_capture_eV": null, "emission_peak_if_radiative_eV": 1.44, "emission_width_at_300_K_eV": 0.66}}, "structure": {"cell": {"a": 14.976, "b": 6.944, "c": 8.187, "beta": 99.66}, "sites": [["K", "4e", 0.0609, 0.1117, 0.3023], ["H", "4e", 0.2411, 0.1126, 0.1519], ["H", "4e", 0.2604, 0.6414, 0.42], ["H", "4e", 0.3334, 0.5395, 0.7331], ["H", "4e", 0.3361, 0.2119, 0.2863], ["H", "4e", 0.4288, 0.6117, 0.4808], ["H", "4e", 0.4285, 0.0721, 0.4807], ["H", "4e", 0.5116, 0.504, 0.2582], ["C", "4e", 0.1495, 0.5791, 0.1306], ["C", "4e", 0.2508, 0.5606, 0.1667], ["C", "4e", 0.2933, 0.0852, 0.2587], ["C", "4e", 0.2983, 0.5967, 0.3246], ["C", "4e", 0.2979, 0.0017, 0.5421], ["C", "4e", 0.3923, 0.5782, 0.3583], ["C", "4e", 0.3918, 0.0221, 0.5756], ["C", "4e", 0.4385, 0.5195, 0.2335], ["O", "4e", 0.1034, 0.0613, 0.6615], ["O", "4e", 0.2465, 0.0426, 0.3929], ["S", "4e", 0.1057, 0.7093, 0.5422]], "relaxed_in": "r²SCAN+rVV10", "starting_structure": "a measured one from the Crystallography Open Database"}, "ground_state": {"method": "r²SCAN+rVV10", "program": "our DFT code", "energy_above_hull_meV_per_atom": 198, "magnetic_order": "none"}, "notes_on_the_results": {"notes": ["Aligned by the mean electrostatic potential, HSE06's valence-band top lies 0.44 eV below r²SCAN+rVV10's, and its conduction-band bottom 0.45 eV above r²SCAN+rVV10's, whose gap is 3.42 eV with the supercell's settings. Unless it is said below, a deep level stays put while those edges move, so its depth changes by that edge's shift.", "No negative state was found to be stable in the gap (though the crossing (0/−1) lies only 0.08 eV inside the conduction band).", "At a charge of 0, its nearest C (at first 1.72 Å away) moves about 0.05 Å inwards. At a charge of +1, with one unpaired electron and 67% of the atoms' spin on five C and two O, one O atom nearby moves 1.7 Å, and then has 1 C at 1.25 Å, and one C and one S have formed a bond of 1.82 Å. At a charge of +2, one O atom nearby moves 1.1 Å, and then has 1 C at 1.22 Å, and one C and one S have formed a bond of 1.88 Å.", "By these energies the crystal can't form from H₂ and O₂ at 1000 K and 1 bar (−0.71 eV for H and −1.10 eV for O), so, of the growths that its competing phases allow, the one that needs the least of those gases is taken, whether or not it is the best. These energies put the crystal 198 meV per atom above its competing phases of other formulas, so it is taken as level with them, which narrows the chemical potentials' range or fixes them.", "At a charge of +1 the defect can capture an electron from the conduction-band bottom, which frees 2.61 eV. The atoms then rearrange, by 12.9 amu^½ Å in mass-weighted distance, and give 1.17 eV to phonons, so the emission peaks at 1.44 eV. Of that relaxation, 0.12 eV is the correction for the cell's size, mostly for the ions' polarisation beyond it. The motion and its forces are only those within the cell. An atom moves by 1.5 Å or more, so that distance is too long if a like site lies nearer. By the forces that set off that motion, the phonons' mean energy is 52 meV, and so the Huang–Rhys factor is 23. That makes the band 0.58 eV wide at half its height in the cold, and 0.66 eV at 300 K. The two states' parabolas cross 0.44 eV up, which is the classical barrier to capture without light. Any error in HSE06's gap passes into these energies. One pair of parabolas doesn't describe so long a move, so the phonons' energy, the Huang–Rhys factor and the barrier can't be trusted. The electron is taken from its band's edge, though by this method it first traps itself in this crystal, by 0.57 eV, which would lower the zero-phonon line by as much. In our tests in GaN, this method's emission peaks were 0.15 to 0.9 eV too low.", "With the Fermi level less than 0.04 eV above the valence-band top its energy is below zero, so it would form until it had pushed the Fermi level back. No growth is in equilibrium with so unstable a crystal. Its own atoms' chemical potentials are on average 0.20 eV higher than those that are used, and one element's may be many times that, which would shift the formation energies, but not the levels.", "At a charge of −1, where it isn't stable, the last carriers may be the band's own, which only so small a cell holds near the defect. Only the nearest neighbours are listed, so longer bonds may be left out. HSE06 often makes so wide a gap too narrow, by a few tenths of an eV or, in the widest, by over 2 eV, so levels may lie further from one edge or both than is given, and one just inside the true gap may be missed. The edges' error also passes into the formation energies of charged states, and of those with a shallow or localised carrier.", "The remaining notes are on the crystal's structure and ground state.", "Its volume ends 6% smaller than in the measured structure from which it began. The calculation leaves out thermal and zero-point expansion."]}, "run_times": {"this_property": ["Our DFT code, r²SCAN single point, 2 runs (76 atoms): 9 s (12 k-points) and 20 s (48 k-points) on 16 vCPUs (AMD EPYC).", "Our DFT code, r²SCAN single point with band energies, 4 runs (76 atoms): from 10 s (24 k-points, bands at 4 k-points) to 27 s (12 k-points, bands at 44 k-points) on 16 vCPUs, summing to 70 s.", "Our DFT code, HSE06 single point with band energies (76 atoms, 9 k-points, bands at 4 k-points): 2.1 min on 32 vCPUs (AMD EPYC).", "Our DFT code, r²SCAN DFPT Γ-point phonons, permittivity and Born charges with their ground state (76 atoms, 12 k-points, further k-points of its own for the field's response): 3.1 min on 16 vCPUs (AMD EPYC).", "pydefect, finite-size charge corrections, 11 runs: 2 to 6 s each on 4 vCPUs, summing to 29 s.", "Its runs, timed or not, include those on the perfect crystal, and any on an element, but not those behind its hull of competing phases."]}}